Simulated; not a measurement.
{"formula": "C20H12Br5I", "space_group": "P-1", "property": "electric field gradients and quadrupole couplings", "method": {"name": "r²SCAN+rVV10", "program": "dft", "known_error": "In our tests on 74 crystals, 83 quadrupole couplings of various elements lay typically 10% from the measured ones, and within 25% four times in five, though small ones can be far off."}, "notes": ["The gradients are for atoms at rest. Vzz is the tensor's principal value of largest size. A coupling is the size of eQVzz/h, for the isotope's tabulated quadrupole moment Q (Stone, IAEA, INDC(NDS)-0833, 2021). A site's number counts its element's sites in the structure's order.", "Spin–orbit coupling is left out, which can move the gradients at and beside I. In our tests it moved some heavy elements' by next to nothing, and Bi's in Bi₂Se₃ by over half.", "Our tests had no ²H. Where water or a CH₃, NH₃ or NH₄ group turns, a measured coupling is an average, and can be far smaller.", "The remaining notes are on the crystal's structure and ground state.", "In a crystal of molecules, the gap in r²SCAN+rVV10 was typically 35 to 45% narrower than by G₀W₀ in our tests."], "caution": "Some of these results are doubtful; see the notes after them.", "values": {"sites": {"C1": {"Vzz_1e21_V_per_m2": -1.89, "asymmetry": 0.89}, "C2": {"Vzz_1e21_V_per_m2": -4.32, "asymmetry": 0.71}, "C3": {"Vzz_1e21_V_per_m2": 3.18, "asymmetry": 0.03}, "C4": {"Vzz_1e21_V_per_m2": 3.05, "asymmetry": 0.16}, "C5": {"Vzz_1e21_V_per_m2": 2.94, "asymmetry": 0.19}, "C6": {"Vzz_1e21_V_per_m2": 2.06, "asymmetry": 0.62}, "C7": {"Vzz_1e21_V_per_m2": 2.92, "asymmetry": 0.15}, "C8": {"Vzz_1e21_V_per_m2": -2.57, "asymmetry": 0.45}, "C9": {"Vzz_1e21_V_per_m2": 3.14, "asymmetry": 0.11}, "C10": {"Vzz_1e21_V_per_m2": 2.22, "asymmetry": 0.21}, "C11": {"Vzz_1e21_V_per_m2": 2.89, "asymmetry": 0.18}, "C12": {"Vzz_1e21_V_per_m2": 3.21, "asymmetry": 0.04}, "C13": {"Vzz_1e21_V_per_m2": 2.1, "asymmetry": 0.65}, "C14": {"Vzz_1e21_V_per_m2": 2.21, "asymmetry": 0.22}, "C15": {"Vzz_1e21_V_per_m2": 2.4, "asymmetry": 0.15}, "C16": {"Vzz_1e21_V_per_m2": 3.04, "asymmetry": 0.18}, "C17": {"Vzz_1e21_V_per_m2": -1.88, "asymmetry": 0.89}, "C18": {"Vzz_1e21_V_per_m2": 2.37, "asymmetry": 0.14}, "C19": {"Vzz_1e21_V_per_m2": -3.41, "asymmetry": 0.6}, "C20": {"Vzz_1e21_V_per_m2": -4.32, "asymmetry": 0.73}, "H1": {"Vzz_1e21_V_per_m2": 2.68, "asymmetry": 0.02, "isotope": "2H", "quadrupole_coupling_size_MHz": 0.185, "highest_NQR_line_MHz": 0.14}, "H2": {"Vzz_1e21_V_per_m2": 2.89, "asymmetry": 0.05, "isotope": "2H", "quadrupole_coupling_size_MHz": 0.199, "highest_NQR_line_MHz": 0.152}, "H3": {"Vzz_1e21_V_per_m2": 2.87, "asymmetry": 0.06, "isotope": "2H", "quadrupole_coupling_size_MHz": 0.198, "highest_NQR_line_MHz": 0.152}, "H4": {"Vzz_1e21_V_per_m2": 2.84, "asymmetry": 0.07, "isotope": "2H", "quadrupole_coupling_size_MHz": 0.196, "highest_NQR_line_MHz": 0.151}, "H5": {"Vzz_1e21_V_per_m2": 2.91, "asymmetry": 0.06, "isotope": "2H", "quadrupole_coupling_size_MHz": 0.201, "highest_NQR_line_MHz": 0.154}, "H6": {"Vzz_1e21_V_per_m2": 2.82, "asymmetry": 0.07, "isotope": "2H", "quadrupole_coupling_size_MHz": 0.195, "highest_NQR_line_MHz": 0.15}, "H7": {"Vzz_1e21_V_per_m2": 2.84, "asymmetry": 0.07, "isotope": "2H", "quadrupole_coupling_size_MHz": 0.196, "highest_NQR_line_MHz": 0.151}, "H8": {"Vzz_1e21_V_per_m2": 2.86, "asymmetry": 0.06, "isotope": "2H", "quadrupole_coupling_size_MHz": 0.198, "highest_NQR_line_MHz": 0.151}, "H9": {"Vzz_1e21_V_per_m2": 2.84, "asymmetry": 0.08, "isotope": "2H", "quadrupole_coupling_size_MHz": 0.196, "highest_NQR_line_MHz": 0.151}, "H10": {"Vzz_1e21_V_per_m2": 2.84, "asymmetry": 0.06, "isotope": "2H", "quadrupole_coupling_size_MHz": 0.196, "highest_NQR_line_MHz": 0.15}, "H11": {"Vzz_1e21_V_per_m2": 2.68, "asymmetry": 0.02, "isotope": "2H", "quadrupole_coupling_size_MHz": 0.185, "highest_NQR_line_MHz": 0.14}, "H12": {"Vzz_1e21_V_per_m2": 2.87, "asymmetry": 0.08, "isotope": "2H", "quadrupole_coupling_size_MHz": 0.199, "highest_NQR_line_MHz": 0.153}, "I": {"Vzz_1e21_V_per_m2": 113, "asymmetry": 0.13, "isotope": "127I", "quadrupole_coupling_size_MHz": 1874, "highest_NQR_line_MHz": 560}, "Br1": {"Vzz_1e21_V_per_m2": 76.5, "asymmetry": 0.04, "Vzz_axis": "towards a neighbouring C", "isotope": "79Br", "quadrupole_coupling_size_MHz": 571, "highest_NQR_line_MHz": 286}, "Br2": {"Vzz_1e21_V_per_m2": 79.0, "asymmetry": 0.06, "Vzz_axis": "towards a neighbouring C", "isotope": "79Br", "quadrupole_coupling_size_MHz": 590, "highest_NQR_line_MHz": 295}, "Br3": {"Vzz_1e21_V_per_m2": 77.8, "asymmetry": 0.05, "Vzz_axis": "towards a neighbouring C", "isotope": "79Br", "quadrupole_coupling_size_MHz": 581, "highest_NQR_line_MHz": 290}, "Br4": {"Vzz_1e21_V_per_m2": 74.5, "asymmetry": 0.12, "Vzz_axis": "towards a neighbouring C", "isotope": "79Br", "quadrupole_coupling_size_MHz": 556, "highest_NQR_line_MHz": 279}, "Br5": {"Vzz_1e21_V_per_m2": 77.3, "asymmetry": 0.01, "Vzz_axis": "towards a neighbouring C", "isotope": "79Br", "quadrupole_coupling_size_MHz": 577, "highest_NQR_line_MHz": 288}}}, "structure": {"cell": {"a": 10.322, "b": 10.234, "c": 11.258, "alpha": 67.77, "beta": 75.3, "gamma": 76.78}, "sites": [["C", "2i", 0.0078, 0.1125, 0.177], ["C", "2i", 0.0142, 0.9548, 0.6784], ["C", "2i", 0.0565, 0.8285, 0.0309], ["C", "2i", 0.0711, 0.2078, 0.9053], ["C", "2i", 0.0873, 0.8773, 0.8956], ["C", "2i", 0.1342, 0.1573, 0.1123], ["C", "2i", 0.1654, 0.2025, 0.9764], ["C", "2i", 0.2287, 0.2687, 0.2314], ["C", "2i", 0.2369, 0.4559, 0.5462], ["C", "2i", 0.2352, 0.157, 0.1858], ["C", "2i", 0.2389, 0.3628, 0.4824], ["C", "2i", 0.3136, 0.567, 0.4866], ["C", "2i", 0.3169, 0.379, 0.358], ["C", "2i", 0.3247, 0.2683, 0.2997], ["C", "2i", 0.3406, 0.043, 0.2095], ["C", "2i", 0.3893, 0.5857, 0.3624], ["C", "2i", 0.391, 0.4936, 0.2969], ["C", "2i", 0.43, 0.1537, 0.3212], ["C", "2i", 0.436, 0.0433, 0.2764], ["C", "2i", 0.4711, 0.5147, 0.1632], ["H", "2i", 0.0411, 0.0844, 0.3683], ["H", "2i", 0.097, 0.2397, 0.7997], ["H", "2i", 0.1308, 0.8218, 0.0866], ["H", "2i", 0.1853, 0.9101, 0.8455], ["H", "2i", 0.1757, 0.4421, 0.6426], ["H", "2i", 0.1801, 0.2754, 0.5286], ["H", "2i", 0.2637, 0.2348, 0.9272], ["H", "2i", 0.3136, 0.6389, 0.5367], ["H", "2i", 0.3461, 0.955, 0.1764], ["H", "2i", 0.4481, 0.6729, 0.3147], ["H", "2i", 0.4438, 0.4546, 0.1141], ["H", "2i", 0.5048, 0.1515, 0.3744], ["I", "2i", 0.0766, 0.446, 0.1889], ["Br", "2i", 0.0617, 0.8386, 0.3675], ["Br", "2i", 0.2015, 0.9352, 0.5892], ["Br", "2i", 0.3342, 0.5523, 0.8352], ["Br", "2i", 0.4252, 0.1158, 0.6853], ["Br", "2i", 0.4467, 0.7148, 0.0476]], "relaxed_in": "r²SCAN+rVV10", "starting_structure": "a measured one from the Crystallography Open Database"}, "ground_state": {"method": "r²SCAN+rVV10", "program": "dft", "energy_above_hull_meV_per_atom": 193, "magnetic_order": "none"}, "notes_on_the_results": {"notes": ["By Löwdin's projections, Br2's p orbital along the axis of Vzz holds 1.19 electrons, and the two across it 1.95 each on average; Br3's p orbital along the axis of Vzz holds 1.19 electrons, and the two across it 1.96 each on average; Br5's p orbital along the axis of Vzz holds 1.20 electrons, and the two across it 1.95 each on average. These counts move charge from anions to cations, so they compare only between sites with like neighbours, and to about 0.03 electron. In our tests such counts followed large changes of a gradient, but not always those of about 10%.", "Where the asymmetry is near 1, Vzz's sign and axis say little."]}, "run_times": {"this_property": ["r²SCAN+rVV10 single point with electric field gradients (76 atoms, 45 k-points): 56 s on 16 vCPUs (Intel Xeon).", "r²SCAN+rVV10 single point (76 atoms, 45 k-points): 73 s on 16 vCPUs (Intel Xeon).", "Together these used 34 vCPU-minutes."]}}